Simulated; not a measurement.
{"defect": "a dangling bond on Si, backed by three Si (a model of the Pb1 centre)", "passivant": "F", "place": "1.1 Å into the Si from interface 1, Si(001) under SiO₂", "stack": "SiO₂ on Si(001) (model 3)", "series": ["one dangling bond's passivants (at H109, a dangling bond on Si, backed by three Si (a model of the Pb1 centre)) in a stack of SiO₂ on Si(001) (model 3), by the passivant", "F on the dangling bonds in a stack of SiO₂ on Si(001) (model 3)", "F, at the dangling bond that H109 leaves in a stack of SiO₂ on Si(001) (model 3), and in stacks of the same bonding, by the channel's share of Ge"], "model": "The clean cell has 208 atoms and is 10.9 × 10.9 Å in the plane. It repeats 18 Å of Si and 12 Å of amorphous SiO₂, with no vacuum. In the plane the Si has r²SCAN's lattice constant (a = 5.444 Å). The film is one small, fully bonded network of about 2.2 g/cm³, which stands in for the glass. The channel's atoms with one, two and three bonds to O number 2, 5 and 2 at interface 1, and 2, 5 and 0 at interface 2. The cell is one of 48 networks that were annealed by switching bonds under a model of springs, with six H atoms on chosen sorts of site. The learned potential PET-MAD relaxed the lowest, and r²SCAN chose among eight for a low energy, a clean gap, a small field in the channel and a usual density. The cell was aged until 47 anneals and pushes with PET-MAD proposed nothing that r²SCAN put 0.01 eV lower. r²SCAN then relaxed its atoms and its period. A real interface has many local structures, and this is only one. The disorder of so small a cell leaves a built-in field of about 0.5 V/nm in the film, in HSE06, which shifts its levels with depth.", "method": "Plane-wave PAW DFT in our DFT code, with waves that fade out about a cutoff of 510 eV and end at 561, the one k-point (¼, ¼, ¼) and 0.01 eV of Gaussian smearing. The meta-GGA r²SCAN and the screened hybrid HSE06 each relaxed all the atoms, at a fixed lattice. The learned potential PET-MAD, which knows no charge, relaxed 12 starts of the bare defect and 40 with the passivant, and proposed their forms. Rough neutral single points, and then the relaxed states' orbitals, suggested which charges could be stable with the Fermi level between about -1.6 and 2.7 eV on HSE06's scale below. No charge past ±4 was tried, nor past ±2 in a cell that differs from the clean one only by an O atom or an added H. r²SCAN relaxed the likeliest forms, and any that were built by rule, with the charge +1, 0 or −1 when bare and 0 with the passivant. In each charge that the passivated one held, it also relaxed any new form among the lowest two that another learned potential found from those forms and 32 or more distortions. For the passivated defect that search had two rounds, whose starts and forms are counted together, repeats included. The second had more and other distortions, and handed up to twice as many forms to r²SCAN. HSE06 relaxed the lowest of them, and further starts. Each charge's lowest state was then solved again with a free spin and a search for lower electronic states. A charge counts only if it stays at the defect, and its periodic images are removed by this study's own solution of Komsa and Pasquarello's model for layered dielectrics. The single points are only of the charges that HSE06 holds. So small a cell can't show a shallow level. A layer's band edges are calculated apart, in the same functional on a k-mesh, and lined up by the potential at its inner atoms. They are the bulk material's, and lack a thin layer's confinement, though a monolayer's are those of the lone sheet. A crystal's have r²SCAN's shift from spin–orbit coupling, which nothing else has, and a glass's lie in the tails of its bands. No energy has vibrations or temperature.", "known_errors": "Against 10 measured activation energies of H₂'s reaction with dangling bonds and of the H's loss, with zero-point terms, HSE06 was 0.35 eV off on average (16% of their size). That missed our marks, but beat predicting no change between like cases. The others' mean misses were: HISS 0.36 eV (17%), r²SCAN 0.39 eV (18%). At the Si and Ge of a channel, its barriers counted from H₂ in the gas were on average 0.33 eV too low (21%), and its energies to free an H atom 0.48 eV too high (18%). Some of the measured barriers count from H₂ dissolved in the oxide, which could move that first error by 0.1 eV (6%) either way. Those are all in Si, SiGe, SiC or SiO₂, and no other material's, passivant's or step's energy was checked. r²SCAN's anharmonic X–H stretches were on average 2.6% from 12 measured ones, some of them on free surfaces. That failed our check, as it did no better between like cases than predicting no change. Against 10 measured levels of dangling bonds at Si and SiC under SiO₂, HSE06 was 0.58 eV off on average (28% of the gap). That failed our check, as it did no better between like cases than predicting no change. On Si its +1/0 levels were on average 0.31 eV too low (28%), and its 0/−1 levels 0.13 eV too high (12%). On SiC those of a C adatom over a second-layer C, which may not be the measured centre, were 2.01 eV too high (62%). Against 46 measured levels of main-group defects in bulk crystals, placed in the middle of such stacks' channels, HSE06 gave a value for 43, and was 0.13 eV off on average (7% of the gap). That missed our marks, but beat predicting no change between like cases. Against 24 measured levels of transition metals placed likewise, HSE06 was 0.18 eV off on average (13% of the gap). That passed our check. Against 9 measured levels in insulators, which are less surely assigned, HSE06 gave a value for 7, and was 0.54 eV off on average (8% of the insulator's calculated gap), mostly too low. That missed our marks, but beat predicting no change between like cases. Against 36 measured valence offsets at insulators, HSE06 was 0.73 eV off on average (36% of their size), mostly too low. That missed our marks, but beat predicting no change between like cases. HSE06's isotropic hyperfine couplings were a median of 22% from 9 measured ones. That missed our marks, but beat predicting no change between like cases. This stack's HSE06 barrier for holes from Si into amorphous SiO₂, as a mean over its interfaces, is 0.69 eV (15%) under the median of 4 laboratories' measurements. This stack's HSE06 barrier for electrons from the valence edge of Si into amorphous SiO₂, as a mean over its interfaces, is 0.55 eV (13%) under the median of 2 laboratories' measurements. A 4×4 k-mesh moved r²SCAN's formation energies of seven defects by up to 0.03 eV (about 1%) in a stack on Si that is 12 Å wide, and a Si vacancy's by 0.18 eV (about 5%) in one of 11 Å. The search for forms had one round unless the method says two, and it can miss a lower one, above all in a glass. After one round, a harder search put some charge over 0.1 eV lower in r²SCAN in 18 of 70 random defects, by 0.55 eV on average (19% of those formation energies) and up to 1.3. After two, a third round did so in 8 of 50 others, by 0.47 eV on average (23% of those formation energies) and up to 1.0. A state with fewer than two unpaired electrons had our DFT code's light search for lower electronic states, and its standard one lowered none of 180 such states. In 139 defects, VASP's r²SCAN levels on the same structures differed by 0.02 eV on average (0.8% of the first layer's HSE06 gap). In 73 cases drawn at random, a wider search from another seed found a passivated form over 0.1 eV lower in r²SCAN for 21, by up to 3.44 eV (74% of its binding energy). In 69 cases, VASP's r²SCAN binding energy on the same structures differed by 0.03 eV on average (0.5%).", "notes": ["The stack was built round an H atom at this site, so a larger passivant may have less room than one that was there as the insulator grew.", "In each charge the search preferred forms in which the passivant stays as a cap on that atom. One with other bonds can be lower.", "The lone interstitial: In HSE06's charge +1 it brings the new bonds Si55–F209 and Si61–F209. In HSE06's charge −1 it brings the new bond Si54–F209.", "With the passivant: No other charge was run, as no form had an orbital at the defect that could take one in that range. This cell can't show a shallow level."], "conventions": "Edges, levels and orbitals count from each functional's own valence edge of Si, where that layer comes nearest to the bare defect, though a lone interstitial inside that layer counts from the edge at its own place. A built-in field makes that edge vary with depth, which moves any energy that changes the charge. A binding energy is what it takes to remove the passivant, and a reaction energy is negative where passivation gives energy off. An energy at an edge or at mid-gap has the Fermi level there in Si, and each defect in its lowest held charge. Atoms keep their numbers in the clean stack, added ones follow those, and z runs across the layers. Each near atom is at its periodic image nearest the defect, so a bond may cross the cell's edge. An IAO charge is an atom's charge in our DFT code's intrinsic atomic orbitals.", "band_edges_eV": {"HSE06": {"Si": {"valence": 0.0, "conduction": 1.13}, "amorphous SiO₂": {"valence": -3.42, "conduction": 4.05}}, "HISS": {"Si": {"valence": 0.0, "conduction": 1.41}, "amorphous SiO₂": {"valence": -3.92, "conduction": 4.62}}, "TASK": {"Si": {"valence": 0.0, "conduction": 1.0}, "amorphous SiO₂": {"valence": -3.24, "conduction": 5.26}}, "r²SCAN": {"Si": {"valence": 0.0, "conduction": 0.76}, "amorphous SiO₂": {"valence": -2.85, "conduction": 3.52}}, "G₀W₀ from HSE06, in the bulk crystal, on HSE06's scale, with no like correction to the defect's levels": {"known_error": "G₀W₀'s edges aren't shown to be better than the hybrids'. It has no vertex terms or vibrations, its gap of Si is 1.41 eV, or 26% over the 1.12 measured at room temperature, and a start from r²SCAN made seven crystals' gaps 6 to 15% narrower.", "Si": {"valence": -0.55, "conduction": 0.86}}}, "binding_energy_eV": {"against a free F atom": {"with both in charge 0": {"HSE06": 5.34, "HISS": 5.45, "r²SCAN": 5.5}, "at the valence edge": {"HSE06": 5.22, "HISS": 5.23, "r²SCAN": 5.5}, "at mid-gap": {"HSE06": 5.34, "HISS": 5.45, "r²SCAN": 5.5}, "at the conduction edge": {"HSE06": 5.3, "HISS": 5.45, "r²SCAN": 5.5}}, "against interstitial F, as found at one place 8.1 Å into the Si": {"at the valence edge, where HSE06 gives that the charge +1": {"HSE06": 1.92, "r²SCAN": 2.21}, "at mid-gap, where HSE06 gives that the charge +1": {"HSE06": 2.6, "r²SCAN": 2.59}, "at the conduction edge, where HSE06 gives that the charge −1": {"HSE06": 2.68, "r²SCAN": 2.77}}}, "reaction_energy_at_mid-gap_eV": {"exchanging atoms with F₂ molecules": {"HSE06": -4.57, "HISS": -4.8, "r²SCAN": -4.65}, "from HF, giving off 1/2 H₂": {"HSE06": -1.66, "HISS": -1.76, "r²SCAN": -1.83}}, "effect on the gap of Si": {"bare, it has a deep level in the gap; with the passivant, it is neutral across the gap": ["HSE06", "HISS"], "bare, it is neutral across the gap; with the passivant, it is neutral across the gap": ["r²SCAN"]}, "lowest_held_charges_as_the_Fermi_level_rises_through_that_gap": {"bare": {"HSE06": ["+1", "0", "−1"], "HISS": ["+1", "0"], "TASK": ["0", "−1"], "r²SCAN": ["0"]}, "passivated": {"HSE06": ["0"], "HISS": ["0"], "r²SCAN": ["0"]}}, "charge_transition_levels_eV": {"bare": {"+1/0": {"HSE06": 0.12, "HISS": 0.22, "TASK": -0.2, "r²SCAN": -0.14}, "0/−1": {"HSE06": 1.08, "HISS": 1.42, "TASK": 0.89, "r²SCAN": 0.83}}, "passivated": "No deep level was found."}, "agreement_of_the_functionals": {"spread_of_the_binding_energy_at_mid-gap": "0.16 eV, or 3% of HSE06's binding energy", "all_give_the_reaction_with_the_elements_one_sign": true, "all_give_one_effect_on_the_gap": false}, "bare_at_mid-gap_in_HSE06": [{"charge": "0", "net_spin_moment_mu_B": 1, "atoms": [{"atom": "Si102", "bonds_angstrom": {"Si91": 2.315, "Si94": 2.323, "Si97": 2.338}, "bond_angles_degrees": [108.3, 109.2, 113.2], "iao_charge": -0.11, "iao_charge_in_the_clean_stack": 0.0}], "largest_move_of_a_host_atom_angstrom": {"within 5 Å": 0.1, "beyond": 0.06}, "hirshfeld_spins": {"Si102": 0.57}, "hyperfine_couplings_MHz": [{"atom": "Si102", "isotope": "Si-29", "isotropic": -316.3, "principal_values": [-459.8, -245.2, -243.8]}, {"atom": "Si81", "isotope": "Si-29", "isotropic": -33.0, "principal_values": [-41.3, -29.9, -27.7]}, {"atom": "Si86", "isotope": "Si-29", "isotropic": -21.7, "principal_values": [-31.1, -17.4, -16.5]}, {"atom": "Si97", "isotope": "Si-29", "isotropic": -10.1, "principal_values": [-16.4, -8.1, -5.8]}], "localised_orbitals": [{"eV": -0.15, "spin": "up", "filling": 1.0, "share_on_the_near_atoms": 0.55, "largest_shares": {"Si102": 0.27, "Si91": 0.05, "Si81": 0.04, "Si94": 0.04}}, {"eV": 1.39, "spin": "down", "filling": 0.0, "share_on_the_near_atoms": 0.59, "largest_shares": {"Si102": 0.31}}], "included_correction_for_periodic_images_eV": 0.0}], "passivated_in_HSE06": [{"charge": "0", "net_spin_moment_mu_B": 0, "atoms": [{"atom": "F209", "bonds_angstrom": {"Si102": 1.611}, "iao_charge": -0.54}, {"atom": "Si102", "bonds_angstrom": {"F209": 1.611, "Si91": 2.335, "Si97": 2.341, "Si94": 2.348}, "bond_angles_degrees": [94.1, 109.8, 111.0, 112.1, 112.7, 116.3], "iao_charge": 0.53, "iao_charge_in_the_clean_stack": 0.0}], "new_bonds_angstrom": {"Si102–F209": 1.61}, "largest_move_of_a_host_atom_angstrom": {"within 5 Å": 0.12, "beyond": 0.04}, "included_correction_for_periodic_images_eV": 0.0, "near_atoms_angstrom": {"Si102": [0.14, -0.17, -0.78], "F209": [-0.14, 0.17, 0.78], "Si97": [1.73, -1.82, -0.31], "Si91": [1.05, 1.64, -1.94], "Si94": [-1.66, -1.06, -1.99], "O197": [1.19, -2.52, 1.04], "O152": [-2.55, 0.73, 1.35], "O191": [-0.51, 2.73, 1.42], "Si125": [-2.06, 2.26, 1.61], "O108": [3.23, -1.2, -0.3], "O177": [1.52, -1.16, 3.2], "Si138": [0.89, -2.51, 2.63], "O171": [-3.3, -1.75, 0.68], "O107": [1.97, -2.98, -1.4], "Si101": [-2.78, -2.6, -0.61], "O173": [-0.7, -2.59, 2.99], "Si123": [-3.76, -0.35, 1.35], "Si81": [2.41, 0.29, -3.3], "Si86": [-0.42, -2.43, -3.44]}}], "run_times": ["r²SCAN relaxation in our DFT code, 30 runs (207 to 209 atoms): 37 to 885 s each on 16 vCPUs (AMD EPYC, AMD EPYC 9755, AMD EPYC 9R45, Intel Xeon, Intel Xeon 6975P-C).", "search of the defect's forms with the learned potential PET-MAD, 5 runs (207 to 209 atoms): 116 to 282 s each on 16 vCPUs (AMD EPYC, Intel Xeon).", "r²SCAN single point with a search for lower states in our DFT code, 5 runs (207 to 208 atoms): 65 to 169 s each on 16 vCPUs (AMD EPYC, AMD EPYC 9755).", "r²SCAN rough single points on the proposed forms in our DFT code, 7 runs (207 to 209 atoms): 12 to 114 s each on 16 vCPUs (AMD EPYC, Intel Xeon 6975P-C).", "HSE06 relaxation in our DFT code (208 atoms): 17 s on one H200.", "HSE06 single point with a search for lower states in our DFT code, 4 runs (207 to 208 atoms): 27 to 32 s each on one H200.", "HSE06 relaxation in our DFT code, 4 runs (207 to 208 atoms): 184 to 378 s each on 16 vCPUs (AMD EPYC, Intel Xeon).", "HISS single point with a search for lower states in our DFT code, 4 runs (207 to 208 atoms): 44 to 54 s each on one H200.", "TASK single point with a search for lower states in our DFT code, 4 runs (207 to 208 atoms): 72 to 162 s each on 16 vCPUs (AMD EPYC).", "relaxations with a learned potential, and not DFT, 6 runs (208 to 209 atoms): 3 to 13 s each on one shared H100.", "HSE06 single point with a search for lower states in our DFT code (208 atoms): 1,379 s on 16 vCPUs (Intel Xeon).", "HISS single point with a search for lower states in our DFT code (208 atoms): 832 s on 16 vCPUs (AMD EPYC).", "r²SCAN relaxation in our DFT code, 7 runs (208 to 209 atoms): 10 to 16 s each on one H100.", "r²SCAN single point with a search for lower states in our DFT code, 3 runs (209 atoms): 10 s each on one H100.", "HSE06 relaxation in our DFT code, 4 runs (209 atoms): 14 to 32 s each on one H100.", "HSE06 single point with a search for lower states in our DFT code, 3 runs (209 atoms): 27 to 31 s each on one H100."]}